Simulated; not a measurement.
{"formula": "CaSc3Rh4", "space_group": "R-3m", "property": "electric field gradients and quadrupole couplings", "method": {"name": "r²SCAN", "program": "dft", "known_error": "In our tests on 74 crystals, 83 quadrupole couplings of various elements lay typically 10% from the measured ones, and within 25% four times in five, though small ones can be far off."}, "notes": ["The gradients are for atoms at rest. Vzz is the tensor's principal value of largest size. A coupling is the size of eQVzz/h, for the isotope's tabulated quadrupole moment Q (Stone, IAEA, INDC(NDS)-0833, 2021). A site's number counts its element's sites in the structure's order."], "caution": "Some of these results are doubtful; see the notes after them.", "values": {"sites": {"Ca": {"Vzz_1e21_V_per_m2": 0.18, "asymmetry": 0.0, "isotope": "43Ca", "quadrupole_coupling_size_MHz": 0.174, "highest_NQR_line_MHz": 0.037}, "Sc1": {"Vzz_1e21_V_per_m2": -0.39, "asymmetry": 0.0, "Vzz_axis": "along c (towards a neighbouring Rh)", "isotope": "45Sc", "quadrupole_coupling_size_MHz": 2.05, "highest_NQR_line_MHz": 0.44}, "Sc2": {"Vzz_1e21_V_per_m2": 0.13, "asymmetry": 0.0, "Vzz_axis": "along c (towards a neighbouring Rh)", "isotope": "45Sc", "quadrupole_coupling_size_MHz": 0.703, "highest_NQR_line_MHz": 0.151}, "Rh1": {"Vzz_1e21_V_per_m2": 1.15, "asymmetry": 0.0}, "Rh2": {"Vzz_1e21_V_per_m2": -0.82, "asymmetry": 0.0}}}, "structure": {"cell": {"a": 4.587, "c": 22.587}, "sites": [["Ca", "3a", 0, 0, 0], ["Sc", "3b", 0, 0, 0.5], ["Sc", "6c", 0, 0, 0.249], ["Rh", "6c", 0, 0, 0.1288], ["Rh", "6c", 0, 0, 0.3798]], "relaxed_in": "r²SCAN", "starting_structure": "a calculated one from the Alexandria database"}, "ground_state": {"method": "r²SCAN", "program": "dft", "energy_above_hull_meV_per_atom": 34, "magnetic_order": "none"}, "notes_on_the_results": {"notes": ["At Ca, Rh1 and Rh2, a coarser mesh of k-points may change the gradient by up to a quarter, or by 0.04 × 10²¹ V/m² where it is small."]}, "run_times": {"this_property": ["r²SCAN single point with electric field gradients (8 atoms, 2,916 k-points): 16 s on 16 vCPUs (AMD EPYC).", "r²SCAN single point with electric field gradients (8 atoms, 1,372 k-points): 23 s on 4 vCPUs (AMD EPYC).", "Together these used 5.8 vCPU-minutes."]}}